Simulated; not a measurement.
{"formula": "Rb3NaMn2O8", "space_group": "P-3m1", "property": "orbital make-up of the electronic states", "method": {"name": "r²SCAN+U (U = 1.7 eV on Mn), with Löwdin's projections of the states", "program": "our DFT code", "known_error": "In our tests on eleven compounds of Cr to Ni, VASP's U, which acts on other orbitals than our DFT code's, gave the d states 1 to 9 points more of the valence edge, in one made the lowest empty state another band's, and moved the d states' centre up by up to 0.4 eV and the anion's p down by up to 0.6 in the five where those were compared, while another choice of orbitals often changes a share by 10 to 60% of itself."}, "notes": ["Our DFT code projects the states on free atoms' orbitals, made orthogonal by Löwdin's method, and our own script averages over energy, so counts and shares are approximate.", "A shell's centre is the mean energy of the middle 80% of its filled states, over all its element's atoms, and its marks are the means around their 10% and 90% points. Its count includes its share of the bonds, so a formally empty shell has one too.", "What a shell has below the lowest energy that is counted, as in the 2s bands of N, O and F, is left out, so its count can be short.", "Energies are from the valence-band top, and states are counted down to −12 eV, or −17 for Rb 4p. A shell may have gaps between its marks, so its centre is a mean and needn't be a level. Weight in a distant band can pull a mark far out, and the centre too.", "The U lowers the filled states of the shell that it acts on and raises the empty ones, so these figures depend on its size.", "The shares of the highest filled and the lowest empty state are means over any states that are degenerate with them. Those within 0.3 eV can differ, since a flatter band nearby can outweigh that state.", "The rest of the states lies in shells that aren't named, such as most elements' outer s, or in no orbital, as between the atoms. Most metals' empty p shells aren't projected on, so their neighbours' counts and shares take in part of that weight.", "These states are calculated without spin–orbit coupling, which would split Rb 4p.", "The remaining notes are on the crystal's structure and ground state.", "In our tests on oxides, the gap in r²SCAN with a U missed measured ones by 0.5 eV on average, and was about as often too wide as too narrow.", "r²SCAN+U can choose the wrong magnetic order, or give one to a crystal that really has none."], "caution": "The crystal's structure or ground state is in some doubt; see the notes after the results.", "structure": {"cell": {"a": 5.929, "c": 7.76}, "sites": [["Rb", "1a", 0, 0, 0], ["Rb", "2d", "1/3", "2/3", 0.3334], ["Na", "1b", 0, 0, 0.5], ["Mn", "2d", "1/3", "2/3", 0.7678], ["O", "2d", "1/3", "2/3", 0.9761], ["O", "6i", 0.1832, 0.8168, 0.6924]], "relaxed_in": "r²SCAN+U (U = 1.7 eV on Mn)", "starting_structure": "a guess, made by putting other elements into another crystal's structure, and relaxing or resizing it with learned potentials"}, "values": {"filled_shells": {"Rb 4p": {"electrons_per_atom": 6.0, "centre_eV": -9.85, "lower_mark_eV": -10.0, "upper_mark_eV": -9.7}, "Mn 3d": {"electrons_per_atom": 4.8, "centre_eV": -5.2, "lower_mark_eV": -5.9, "upper_mark_eV": -2.9}, "O 2p": {"electrons_per_atom": 4.8, "centre_eV": -3.3, "lower_mark_eV": -5.4, "upper_mark_eV": -1.7}}, "shares_within_0.3_eV_of_the_valence_band_top_percent": {"O 2p": 62, "Mn 3d": 35, "the rest": 3}, "shares_within_0.3_eV_of_the_conduction_band_bottom_percent": {"O 2p": 52, "Mn 3d": 45, "the rest": 4}, "shares_of_the_highest_filled_state_percent": {"O 2p": 64, "Mn 3d": 34, "the rest": 2}, "shares_of_the_lowest_empty_state_percent": {"O 2p": 47, "Mn 3d": 46, "the rest": 6}, "other_spins_edge_below_the_valence_band_top_eV": 1.49, "other_spins_edge_above_the_conduction_band_bottom_eV": 0.92, "top_and_bottom_have_opposite_spins": false}, "ground_state": {"method": "r²SCAN+U", "program": "our DFT code", "energy_above_hull_meV_per_atom": 14, "magnetic_order": "ferromagnetic", "kind_of_order_is_decided_in_this_method": false}, "notes_on_the_results": {"notes": ["The highest energy at which Rb 4p holds most of the states is −9.63 eV, and the next band begins 3.50 eV above that.", "The remaining notes are on the crystal's structure and ground state.", "The magnetic order is undecided, since the lowest states are too close to rank with confidence.", "The gap depends on the order: in r²SCAN+U and on the same k-points, another state, with opposed spins and no net moment, has a gap that is 0.08 eV wider.", "In its magnetic order, a distortion shifts atoms by up to 0.02 Å, which is averaged out in the structure that is given.", "The electrons with a U may settle in several states, and this is the lowest that a search found in this cell."]}, "run_times": {"this_property": ["Our DFT code, r²SCAN+U single point with density of states (14 atoms, 144 k-points, 847-point k-mesh for the density of states, spin-polarised): 78 s on 16 vCPUs (Intel Xeon)."]}}